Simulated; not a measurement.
{"formula": "Fe2CoInN", "space_group": "P4/mmm", "property": "magnetic moments under pressure", "method": {"name": "r²SCAN, from cells of slightly less and more volume with the shape and atoms relaxed, at 0 K", "program": "dft", "known_error": "In our tests of r²SCAN on three strongly magnetic metals, the net moment's fall with pressure was within 12% of the measured one in two of them, but three times too small in YFe₂, and in 29 crystals whose d ln m/d ln V was 1 or more, another meta-GGA found no magnetic order in half, and typically differed by a factor of two in the rest."}, "notes": ["The remaining notes are on the crystal's structure and ground state.", "r²SCAN can give a metal moments that are too large, or that the real one lacks, and can choose the wrong order."], "values": {"log_moment_slope_with_log_volume": 0.94, "hydrostatic_bulk_modulus_GPa": 180}, "structure": {"cell": {"a": 3.852, "c": 3.922}, "sites": [["Fe", "2e", 0, 0.5, 0.5], ["Co", "1a", 0, 0, 0], ["In", "1c", 0.5, 0.5, 0], ["N", "1b", 0, 0, 0.5]], "relaxed_in": "r²SCAN", "starting_structure": "a calculated one from the Alexandria database"}, "ground_state": {"method": "r²SCAN", "program": "dft", "energy_above_hull_meV_per_atom": 161, "magnetic_order": "ferromagnetic"}, "notes_on_the_results": {"notes": ["With 2% less and more volume (steps of 0.02 in ln V), and the shape and atoms relaxed, in the same magnetic order, the pressure changes by +3.65 and −3.55 GPa, which is a bulk modulus of 180 GPa. Each 1% of volume changes a by 0.31% and c by 0.39%.", "The integral of the spin density's size, which is 1.27 μB per atom, changes by −2.17% when squeezed and by +1.60% when stretched, so d ln m/d ln V is 0.94. The net moment changes by −0.115 and +0.070 μB per formula unit."]}, "run_times": {"this_property": ["r²SCAN relaxation in a fixed cell, 7 runs (5 atoms, 1,458 k-points, spin-polarised, 1 step): 6 to 10 s each on 16 vCPUs, summing to 51 s."]}}